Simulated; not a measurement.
{"material": "amorphous Ge₄₈Te₃₇S₁₅", "family": "selector and phase-change alloys", "design": {"base": "Ge", "second": "S", "second_percent": 15, "third": "Te", "third_percent": 37, "fourth": null, "fourth_percent": 0}, "nominal_atomic_percent": {"Ge": 48.0, "S": 15.0, "Te": 37.0}, "method": "One cell of this glass, which learned potentials quenched from the melt and DFT then relaxed. One cell's values scatter about the glass's. The melts were cooled under a load, which was chosen to bring six trial glasses near their measured densities. So fast a quench leaves more disorder than a real glass has, and the composition may really crystallise or unmix. VASP then calculated the cells in r²SCAN+rVV10 at one k-point, without spin. A cell counts as relaxed if no force is over 0.15 eV/Å. A learned potential proposes how the ions follow a strain or a field, and directions in which it slides are pinned. That can leave one cell's modulus a fifth too high. The moduli are Voigt's averages, an upper bound. Neighbours are counted within 0.4 Å of the sum of their covalent radii but not across four-membered rings, and their means are over the atoms. The mean bond length averages each kind of bond's median. The formation energy is from the elements' crystals and molecules, whose runs had their own cutoff and k-meshes, with no correction. The electrons' responses are plain r²SCAN's. The spectrum is of independent electrons on a finer mesh, with the empty bands raised by HSE06's shift. Tauc's line is fitted where α is 100,000 to 400,000 per cm. The index is at 1550 nm, from that spectrum alone. The index leaves out the defects' absorption, below the Tauc gap or under 0.25 eV in r²SCAN. A nearly gapless cell's index can be a fifth from the others'.", "check_against_measurements": {"summary": "Against measurements on chalcogenide films and glasses, this method's mean error, and its root-mean-square error in a change, were: density 3% low and 4% (32 cases, and 1 with no value); Young's modulus 14% low and 20% (32 cases); index 7% high and 11% (18 cases); dielectric constant κ 4% high and 24% (8 cases, and 2 with no value); Tauc gap 22% low and 29% (27 cases). Over amorphous materials of all sorts, they were 1% high and 2% for 50 bond lengths, and 1% high and 13% for 53 coordination numbers. Between like materials the Tauc gap did no better than predicting no change. There were too few cases to judge dielectric constant κ. No formation energy or thermal conductivity was compared.", "properties": {"density": {"bar": "met", "least_change_taken_as_resolved": "10%"}, "Young's modulus": {"bar": "missed, with an error in a change of 20%, against a bar of 13% and 44% for predicting no change", "least_change_taken_as_resolved": "22%"}, "refractive index": {"bar": "missed, with an error in a change of 11%, against a bar of 3.5% and 22% for predicting no change", "least_change_taken_as_resolved": "13%"}, "mean bond length": {"bar": "missed, with an error in a change of 2.7% among films, against a bar of 2% and 22% for predicting no change", "least_change_taken_as_resolved": "4%"}, "mean coordination number": {"bar": "missed, with an error in a change of 13% (15% among films), against a bar of 10% and 69% for predicting no change", "least_change_taken_as_resolved": "17%"}}, "failed": {"Tauc gap, between like materials": "an error in a change of 29%, against a bar of 9% and 24% for predicting no change"}}, "atoms_in_the_cell": {"Ge": 48, "S": 15, "Te": 37}, "density_g_per_cm3": 5.084, "youngs_modulus_gpa": 32.894, "mean_coordination": 2.92, "mean_bond_length_angstrom": 2.615, "formation_energy_ev_per_atom": -0.013, "bulk_modulus_gpa": 22.728, "shear_modulus_gpa": 13.066, "failures": [], "structure_from_the_learned_potential": {"cubic_cell_side_angstrom": 14.13, "positions_angstrom": {"Ge": [[2.535, 9.316, 10.032], [1.802, 10.158, 5.137], [0.653, 7.849, 5.725], [8.661, 4.973, 1.813], [7.091, 8.606, 1.527], [6.487, 1.439, 5.795], [9.572, 13.357, 4.354], [8.37, 9.383, 10.04], [6.546, 7.004, 4.704], [12.919, 13.018, 6.917], [13.924, 1.0, 13.944], [4.717, 5.717, 9.336], [1.009, 9.974, 13.325], [8.08, 3.042, 4.634], [1.747, 2.191, 8.134], [6.822, 13.146, 1.077], [8.741, 7.49, 8.411], [1.801, 3.455, 4.493], [5.976, 2.563, 7.94], [13.014, 4.667, 13.233], [10.551, 11.32, 1.329], [4.064, 1.906, 9.367], [12.679, 9.795, 8.648], [9.953, 3.475, 8.094], [2.061, 3.357, 11.962], [3.419, 11.577, 1.967], [4.842, 12.224, 7.735], [11.231, 5.339, 4.868], [4.67, 8.664, 7.944], [6.722, 1.071, 12.29], [3.973, 7.201, 1.901], [13.255, 1.822, 6.759], [3.557, 13.268, 12.625], [4.409, 0.68, 4.661], [2.411, 5.85, 3.569], [10.228, 9.927, 5.051], [13.56, 6.508, 11.423], [0.348, 11.872, 0.568], [12.113, 3.87, 9.384], [11.368, 11.217, 10.294], [2.966, 8.649, 0.002], [5.873, 8.1, 12.116], [13.169, 5.201, 3.01], [11.041, 10.684, 12.804], [9.671, 1.43, 0.379], [13.456, 11.813, 2.811], [9.462, 13.959, 8.473], [6.134, 2.593, 1.4]], "S": [[14.072, 11.113, 7.518], [3.81, 10.382, 6.432], [5.836, 4.727, 7.494], [6.736, 4.201, 3.184], [5.045, 0.573, 13.87], [2.784, 3.484, 6.527], [7.572, 0.909, 2.267], [9.327, 11.306, 9.347], [13.165, 12.959, 13.295], [10.843, 12.045, 5.939], [2.199, 9.891, 2.769], [2.147, 13.188, 1.005], [5.368, 8.598, 3.215], [0.484, 7.074, 3.246], [1.573, 10.944, 11.397]], "Te": [[8.359, 11.302, 2.82], [5.132, 12.48, 3.661], [5.831, 10.184, 10.055], [7.049, 6.228, 10.549], [8.742, 13.431, 13.004], [10.498, 1.467, 6.449], [11.595, 13.654, 2.36], [8.799, 5.103, 6.286], [0.952, 12.674, 4.651], [11.09, 6.032, 10.54], [0.36, 7.962, 9.067], [5.097, 13.798, 10.218], [4.622, 3.61, 11.391], [1.436, 0.844, 11.727], [3.026, 14.019, 6.746], [8.105, 2.205, 9.538], [10.333, 3.219, 3.203], [12.891, 8.692, 13.233], [8.925, 7.368, 3.313], [1.014, 4.491, 9.88], [1.354, 4.255, 0.186], [3.151, 6.86, 5.855], [13.023, 4.635, 6.841], [12.099, 13.617, 9.658], [7.249, 13.189, 6.486], [12.09, 9.606, 2.985], [7.128, 8.906, 6.619], [3.355, 2.084, 2.822], [5.915, 6.271, 0.363], [9.044, 8.892, 12.542], [4.848, 10.547, 14.098], [11.581, 5.886, 0.982], [8.032, 3.358, 13.511], [11.247, 8.288, 7.0], [13.892, 1.799, 4.185], [11.902, 2.278, 12.661], [3.202, 7.345, 11.826]]}}, "structure_relaxed_by_dft": {"cubic_cell_side_angstrom": 14.158, "positions_angstrom": {"Ge": [[2.704, 9.543, 10.156], [1.58, 10.193, 4.903], [14.107, 8.194, 5.295], [8.362, 5.152, 1.842], [7.007, 8.553, 1.615], [6.578, 1.381, 5.807], [9.593, 13.415, 4.272], [8.457, 9.452, 10.127], [6.368, 6.879, 4.805], [13.091, 13.166, 6.944], [14.008, 0.928, 13.921], [4.868, 5.634, 9.456], [0.973, 9.906, 13.491], [8.226, 2.905, 4.5], [1.906, 1.917, 7.897], [6.675, 13.241, 0.975], [8.485, 7.428, 8.525], [2.211, 3.527, 4.182], [6.148, 2.42, 7.996], [13.266, 4.516, 13.246], [10.17, 12.075, 0.673], [4.162, 1.712, 9.27], [12.836, 9.989, 8.941], [10.108, 3.477, 8.103], [2.224, 3.229, 12.012], [3.418, 11.573, 1.967], [4.98, 12.11, 7.887], [11.364, 6.247, 5.585], [4.003, 8.719, 7.495], [6.724, 1.161, 12.269], [3.924, 7.178, 1.954], [13.51, 2.298, 6.36], [3.376, 13.02, 12.641], [4.414, 0.626, 4.763], [2.493, 6.015, 3.756], [10.2, 10.054, 5.304], [13.899, 6.495, 11.433], [0.24, 11.795, 0.65], [12.283, 3.758, 9.479], [11.483, 11.454, 10.516], [2.972, 8.598, 0.029], [5.97, 8.183, 12.175], [12.737, 5.318, 3.453], [11.17, 10.623, 12.921], [9.59, 1.496, 0.573], [13.19, 11.779, 2.809], [9.765, 13.869, 8.155], [6.061, 2.636, 1.285]], "S": [[14.128, 11.195, 7.578], [3.552, 10.436, 5.962], [5.86, 4.591, 7.606], [6.698, 4.1, 3.245], [5.098, 0.539, 13.842], [3.011, 3.229, 6.238], [7.535, 0.939, 2.169], [9.444, 11.429, 9.552], [13.168, 12.947, 13.334], [10.953, 12.228, 5.934], [2.07, 9.907, 2.638], [2.082, 13.123, 0.93], [5.234, 8.56, 3.258], [0.448, 6.892, 3.177], [1.551, 11.036, 11.633]], "Te": [[8.618, 11.304, 2.662], [5.227, 12.491, 3.608], [5.962, 10.216, 10.333], [7.204, 6.179, 10.745], [8.793, 13.432, 12.997], [10.847, 1.616, 6.304], [11.558, 13.82, 2.258], [8.92, 5.023, 6.232], [0.751, 12.735, 4.518], [11.358, 5.934, 10.703], [0.479, 8.108, 9.222], [5.021, 13.573, 10.212], [4.762, 3.43, 11.29], [1.472, 0.743, 11.637], [2.977, 13.749, 6.789], [8.365, 1.979, 9.474], [10.294, 3.333, 2.832], [12.891, 8.615, 13.261], [8.766, 7.39, 3.52], [1.176, 4.515, 10.009], [1.642, 4.088, 0.237], [2.616, 6.754, 6.249], [13.201, 4.922, 7.09], [12.156, 13.837, 9.719], [7.25, 13.105, 6.508], [12.19, 9.444, 3.406], [6.69, 8.765, 6.77], [3.355, 1.761, 2.664], [5.811, 6.119, 0.49], [9.186, 8.893, 12.644], [4.87, 10.479, 0.018], [11.691, 5.537, 1.004], [8.082, 3.312, 13.443], [11.195, 8.564, 7.441], [13.869, 2.825, 3.659], [11.922, 2.221, 12.782], [3.325, 7.376, 11.837]]}}, "run_times": ["melt and quench on a learned NEP in LAMMPS, and an anneal on PET-MAD-S 1.6, 6 runs (100 atoms): 836 to 898 s each on 4 vCPUs (Intel Xeon).", "r²SCAN+rVV10 relaxation in VASP, 6 runs (100 atoms): 538 to 2,457 s each on 16 vCPUs (AMD EPYC, Intel Xeon).", "r²SCAN response to a field in VASP, with no result, 2 runs: 113 to 132 s each on 16 vCPUs (AMD EPYC).", "r²SCAN+rVV10 elastic constants in VASP, 6 runs (100 atoms): 914 to 1,689 s each on 16 vCPUs (AMD EPYC, Intel Xeon).", "HSE06 levels in VASP, 4 runs (100 atoms): 194 to 235 s each on 16 vCPUs (AMD EPYC).", "r²SCAN optical spectrum in VASP, 4 runs (100 atoms): 423 to 915 s each on 16 vCPUs (AMD EPYC).", "r²SCAN response to a field in VASP, 2 runs (100 atoms): 1,539 to 3,267 s each on 16 vCPUs (AMD EPYC, Intel Xeon).", "r²SCAN+rVV10 force constants in VASP, 2 runs (100 atoms): 609 to 796 s each on 16 vCPUs (AMD EPYC)."]}